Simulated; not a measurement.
{"formula": "CaSn2P2", "space_group": "R-3m", "property": "relaxed structure and formation energy", "method": {"name": "r²SCAN+rVV10", "program": "dft", "known_error": "On compounds with a large volume per atom in our tests, it missed measured formation enthalpies by 0.06 eV per atom and volumes by 1.7% on average. Its competing phases and elements may have used one too. Put on one zero, their energies agreed within 0.13 meV per atom in nine of ten, but about one magnetic run in fifty ended in another state."}, "notes": ["A learned potential took the relaxation's first steps, and DFT finished it. No distortion of lower symmetry was looked for, except any that an order of spins or orbitals brings, so the crystal may be unstable against one.", "The values with spin–orbit coupling rest on a further run, with no atom moved. All the others leave it out.", "The hull is built from a list of measured and predicted phases of these elements, in the same method. Most of those were relaxed by a learned potential and then loosely by DFT, which in a few left the potential's cell as it was.", "The states at the Fermi level are averaged over about 0.1 eV.", "The formation energy is relative to fcc Ca, grey Sn and black P (measured enthalpies usually start from red P or else from white P, which lies higher).", "Our list of phases has no other structure of this formula, so none was compared."], "structure": {"cell": {"a": 4.042, "c": 25.676}, "sites": [["Ca", "3a", 0, 0, 0], ["Sn", "6c", 0, 0, 0.212], ["P", "6c", 0, 0, 0.4027]], "relaxed_in": "r²SCAN+rVV10", "before_relaxation": {"source": "a calculated one from the Alexandria database", "space_group": "R-3m", "cell": {"a": 4.07, "c": 26.184}, "sites": [["Ca", "3a", 0, 0, 0], ["Sn", "6c", 0, 0, 0.2134], ["P", "6c", 0, 0, 0.4016]]}}, "values": {"formation_energy_eV_per_atom": -0.613, "energy_above_hull_meV_per_atom": 0, "cohesive_energy_eV_per_atom": 3.86, "band_gap_eV": 0.0, "states_at_fermi_level_per_eV_per_atom": 0.08, "unenhanced_sommerfeld_coefficient_mJ_per_K2_per_mol_of_atoms": 0.19, "density_g_per_cm3": 4.65, "volume_Å3_per_atom": 24.22, "magnetic_order": "none", "formation_energy_with_spin_orbit_eV_per_atom": -0.608, "band_gap_with_spin_orbit_eV": 0.0, "states_at_fermi_level_with_spin_orbit_per_eV_per_atom": 0.08, "dimensions_of_bonding": 3, "is_polar": false, "nearest_neighbours_Å": {"Sn–P": 2.69, "Ca–P": 2.94}, "neighbours": {"Ca": "6 P at 2.94 Å [CaP₆ octahedron]", "Sn": "3 P at 2.69 Å and 3 Sn at 3.30 Å", "P": "3 Sn at 2.69 Å and 3 Ca at 2.94 Å"}, "shortest_distances_of_other_pairs_Å": {"Ca–Sn": 3.89}, "lowest_mixture_of_other_formulas": [{"formula": "Sn", "share_of_atoms": 0.4}, {"formula": "Ca5P8", "space_group": "C2/m", "share_of_atoms": 0.371, "formation_energy_eV_per_atom": -1.089, "structure_is_from": "the Materials Project"}, {"formula": "CaP3", "space_group": "P-1", "share_of_atoms": 0.229, "formation_energy_eV_per_atom": -0.766, "structure_is_from": "the Materials Project"}], "energy_above_that_mixture_meV_per_atom": -33}, "notes_on_the_results": {"notes": ["Through its 6 P, Ca shares edges with 6 Ca and 6 Sn, and corners with 6 Sn. Through its 3 P, Sn shares edges with 3 Ca, and corners with 3 Ca and 6 Sn (Sn–P–Sn 98°).", "The relaxed crystal is itself among the listed phases, one from Alexandria.", "No moments survive from a start with parallel spins.", "It has no gap, as the valence and conduction bands overlap, by at least 0.35 eV.", "With spin–orbit coupling it has no gap, as the valence and conduction bands overlap by at least 0.35 eV. Without it there is none, as they overlap by at least 0.35 eV. The two overlaps come from different k-points, so a change in them needn't all be the coupling's."]}, "run_times": {"relaxation_and_ground_state": ["The learned potential PET-MAD, first guess at the structure, which DFT may not use (5 atoms): 11 s on 4 vCPUs (Intel Xeon).", "r²SCAN+rVV10 single point, 3 runs (5 atoms): from 6 s (100 k-points, spin-polarised) to 13 s (338 k-points, spin-polarised, light settings) on 4 vCPUs (AMD EPYC), summing to 28 s.", "r²SCAN+rVV10 relaxation, 2 runs (5 atoms): 9 s (392 k-points, 6 steps) and 11 s (800 k-points, 5 steps) on 16 vCPUs (AMD EPYC).", "r²SCAN+rVV10 single point with band energies, 2 runs (5 atoms, 400 k-points): 9 s (bands at 213 k-points) and 12 s (bands at 611 k-points) on 16 vCPUs (AMD EPYC).", "r²SCAN+rVV10 single point with band energies, 2 runs (5 atoms, 400 k-points): 8 s (bands at 14 k-points) and 9 s (bands at 11 k-points) on 4 vCPUs (AMD EPYC).", "r²SCAN+rVV10 single point with density of states (5 atoms, 196 k-points, 1,568-point k-mesh for the density of states): 13 s on 4 vCPUs (AMD EPYC).", "r²SCAN+rVV10+SOC single point with density of states (5 atoms, 196 k-points, 1,568-point k-mesh for the density of states): 12 s on 16 vCPUs (AMD EPYC).", "r²SCAN+rVV10+SOC single point with band energies (5 atoms, 196 k-points, bands at 11 k-points): 6 s on 16 vCPUs (AMD EPYC).", "Together these used 20 vCPU-minutes."]}}